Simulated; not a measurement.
{"formula": "Hf3Pd4Bi2Sb2", "space_group": "I-42m", "property": "piezoelectric response", "method": {"name": "r²SCAN, from the Berry phases and stresses of strained cells, the Born charges and the vibrations at Γ, at 0 K", "program": "dft", "known_error": "In our tests of r²SCAN on three crystals like wurtzite, d₃₃ was 2 to 20% from the measured one, and a soft crystal's coefficients, or those whose electrons' and atoms' parts largely cancel, can be much further off."}, "notes": ["The coefficients are the independent ones of one domain, in Voigt's notation, with x along a and y in the plane of a and b. e is for a held strain, and d for a free crystal. Both change sign in the inverted crystal.", "The values leave out spin–orbit coupling.", "The remaining notes are on the crystal's structure and ground state.", "Without spin–orbit coupling, the gap in r²SCAN of a compound of Pb, Bi or Po can be far wider than the real one, as it is in PbTe and Bi₂Te₃."], "structure": {"cell": {"a": 6.366, "c": 12.676}, "sites": [["Hf", "2a", 0, 0, 0], ["Hf", "4d", 0, 0.5, 0.25], ["Pd", "8i", 0.2375, 0.2375, 0.1334], ["Bi", "4c", 0, 0.5, 0], ["Sb", "4e", 0, 0, 0.2608]], "relaxed_in": "r²SCAN", "starting_structure": "a calculated one from the Open Quantum Materials Database"}, "values": {"largest_longitudinal_e_C_per_m2": 0.1, "largest_longitudinal_d_pC_per_N": 0.9, "largest_shear_d_pC_per_N": 2.4, "size_of_hydrostatic_d_pC_per_N": 0.0, "largest_longitudinal_g_mV_m_per_N": 4.9, "largest_thickness_coupling_k2_percent": 0.0, "largest_shear_thickness_coupling_k2_percent": 0.1, "largest_clamped_film_e31f_C_per_m2": 0.13, "largest_harvesting_figure_GPa": 0.09, "e_C_per_m2": {"e14": 0.06, "e36": 0.13}, "d_pC_per_N": {"d14": 1.3, "d36": 2.4}, "elastic_constants_GPa": {"C11": 154, "C12": 88.6, "C13": 85.6, "C33": 152, "C44": 47.6, "C66": 55.3}}, "ground_state": {"method": "r²SCAN", "program": "dft", "energy_above_hull_meV_per_atom": 0, "magnetic_order": "none"}, "notes_on_the_results": {"notes": ["The longitudinal e is largest in size along (x, y, z) = (0.58, 0.58, 0.58), at +0.10 C/m². Of that, +0.01 comes from the electrons with the atoms held, and +0.09 from the atoms' shifts, to which the vibration at 152 cm⁻¹ (40% Hf, 25% Bi, 18% Sb and 17% Pd, by kinetic energy) gives +0.10.", "A plate's most nearly longitudinal thickness vibration has a coupling k² of under 0.1%, however the plate is cut. A shear thickness vibration's k² is up to 0.1%, with the normal along (x, y, z) = (0.69, 0.00, 0.72). Its motion is along (x, y, z) = (0.00, 1.00, 0.00), with an e of 0.10 C/m² in size and a stiffness at zero field of 51.3 GPa. The static permittivity along that normal is 21.7.", "In a film that its substrate holds in the plane, the transverse coefficient e₃₁,f, which is the charge on its faces for a stretch in the plane, is up to 0.13 C/m² in size, with the film's normal along c. With that normal, e₃₁,f is −0.13 C/m² for a stretch along (x, y, z) = (0.71, −0.71, 0.00), against +0.13 for one across that. Of the −0.13, +0.01 comes from the electrons with the atoms held, and −0.14 from the atoms' shifts, to which the vibration at 143 cm⁻¹ (45% Bi, 39% Hf and 17% Pd, by kinetic energy) gives −0.18. The harvesting figure e₃₁,f²/ε is up to 0.09 GPa, with the normal along c, where the film's relative permittivity is 21.7.", "In size, the largest longitudinal d is 0.9 pC/N, along (x, y, z) = (0.58, 0.58, 0.58). The largest voltage coefficient g of a plate with electrodes on its faces, which is d over the free crystal's permittivity, both along its normal, is 4.9 mV m/N, along (x, y, z) = (0.58, 0.58, 0.58). The largest shear coefficient of any cut is 2.4 pC/N in size, with the field along c, and the shear in the plane normal to the field. The crystal isn't polar, so an equal pressure on all sides gives no polarisation."]}, "run_times": {"this_property": ["r²SCAN DFPT Γ-point phonons, permittivity and Born charges with their ground state (11 atoms, 5×5×5 k-mesh, further k-points of its own for the field's response): 3.5 min on 16 vCPUs (Intel Xeon).", "r²SCAN single point with Berry-phase polarisation, 3 runs (11 atoms, 6×6×6 k-mesh): 60 to 91 s each on 4 vCPUs (Intel Xeon), summing to 4.0 min.", "r²SCAN single point with Berry-phase polarisation, 2 runs (11 atoms, 6×6×6 k-mesh): 29 to 40 s each on 16 vCPUs (Intel Xeon).", "Together these used 91 vCPU-minutes."]}}